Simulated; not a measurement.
{"material": "amorphous Ge₁₈Ga₁₆Te₆₆", "nominal_atomic_percent": {"Ga": 16.0, "Ge": 18.0, "Te": 66.0}, "how_its_cells_were_made": "A learned potential (a NEP) cooled 6 melts of about 100 atoms (starting temperature 1200 K) at 0.7 K/ps, under 0.3 GPa, and another, PET-MAD, annealed them. VASP, in r²SCAN+rVV10 without spin, then relaxed each glass's atoms and volume at 0 K. The melts were cooled under a load, which was chosen to bring six trial glasses near their measured densities. So fast a quench leaves more disorder than a real glass has, and the composition may really crystallise or unmix.", "cells": 6, "density": {"method": "The volume that VASP's r²SCAN+rVV10 gave after the learned potential's quench.", "known_error": "It was about 4% under the measured density in 32 chalcogenide glasses and films.", "g_per_cm3": 5.39}, "thermal_conductivity": {"method": "Calculated by the harmonic theory of Allen and Feldman, in r²SCAN+rVV10 without spin, by our plane-wave PAW DFT code. That relaxed each cell's atoms again at its volume, to 0.003 eV/Å, and found its force constants by perturbation theory, at 420 eV and Γ. They were interpolated to 4×4×4 wavevectors, with the long-ranged forces of the Born charges. Those forces are left out in cells 1, 2, 3, 4 and 6, where the filled and empty levels at that k-point, which may be a defect's, lie within 0.5 eV, and the levels there are smeared by 0.05 eV. A mode's diffusivity sums its couplings to the others by the heat flux, and we gave that sum's delta function a Gaussian's standard deviation of 0.3 to 0.31 meV, which is four spacings of the lower half of the modes. The modes have Bose–Einstein statistics, and the structure is frozen at every temperature. Anharmonicity, the long free paths of sound waves, any electrons' heat and a film's interfaces are left out.", "known_error": "It usually reads low, and it failed its check on changes. For about 35 chalcogenide glasses and films at room temperature, it gave a median of about 0.75 of the measured value, and 0.6 to 1.15 for eight in ten. Most bulk selenides read about 0.7, as did Ge₂Sb₂Te₅, the best-measured film, while one laboratory's films and two Te-rich glasses mostly read high. It followed the changes among bulk Ge–Ga–Se glasses, but among like tellurides it did worse than assuming none. Other temperatures are unchecked, and many such glasses soften or crystallise below 600 K.", "numerical_tests": "In tests on about ten chalcogenide cells, another k-point moved the value at 300 K by up to 4%, and the recommended 500 eV by about 1% at most. Leaving out the Born charges' forces lowered it by 2 to 6%. VASP's force constants, with our own sum, gave 7% more in one cell. Twice the atoms moved GeSe₂'s by −1 ± 3%.", "at_300_k_w_per_m_k": 0.135, "its_standard_error_over_the_cells": 0.003, "by_cell_at_300_k_w_per_m_k": {"1": 0.124, "2": 0.13, "3": 0.132, "4": 0.133, "5": 0.145, "6": 0.145}, "thermal_diffusivity_at_300_k_mm2_per_s": 0.112, "by_temperature_w_per_m_k": {"100 K": 0.126, "150 K": 0.131, "200 K": 0.133, "250 K": 0.134, "300 K": 0.135, "400 K": 0.135, "500 K": 0.135, "600 K": 0.136}}, "minimum_thermal_conductivity": {"method": "Cahill and Pohl's formula, for comparison, with the speeds of sound from Voigt's averages of VASP's r²SCAN+rVV10 elastic constants. For those a learned potential proposed how the ions follow a strain.", "known_error": "It reads high. For about 35 chalcogenides, the value at 300 K was a median 1.3 times the measured one, and 1.1 to 2.1 for eight in ten. Such cells' Young's moduli average about 14% under the measured ones, so the speeds are probably a little low.", "longitudinal_and_transverse_speeds_km_per_s": [2.36, 1.31], "at_300_k_w_per_m_k": 0.26, "at_high_temperature_w_per_m_k": 0.27}, "thermodynamics": {"method": "Our harmonic sums over the same r²SCAN+rVV10 modes of our DFT code, at constant volume.", "known_error": "They weren't checked against measurements. They leave out anharmonicity, expansion, the glass transition and the configurational entropy.", "heat_capacity_j_per_g_k": {"100 K": 0.18, "150 K": 0.204, "200 K": 0.214, "250 K": 0.22, "300 K": 0.223, "400 K": 0.226, "500 K": 0.227, "600 K": 0.228}, "vibrational_entropy_at_300_k_j_per_k_and_mole_of_atoms": 46.0, "zero_point_energy_mev_per_atom": 20.9}, "vibrations": {"method": "Our sums over the same harmonic r²SCAN+rVV10 modes and Allen–Feldman diffusivities of our DFT code, with the cells pooled. A participation ratio is 1 where all atoms share a mode's energy equally.", "known_error": "They weren't checked against measurements. In four cells of various glasses, VASP's wavenumbers agreed within about 5 cm⁻¹ (root mean square). So small a cell describes the lowest band poorly, and overstates a localised mode's participation ratio.", "columns": ["per cent of the modes", "their mean diffusivity in mm²/s", "per cent of the conductivity at 300 K", "their mean participation ratio at Γ", "per cent of the infrared intensity at Γ, by the Born charges of cell 5"], "by_wavenumber_per_cm": {"0 to 20": [2.4, 0.538, 11.9, 0.35, 0.4], "20 to 40": [10.3, 0.28, 26.6, 0.44, 3.7], "40 to 60": [14.9, 0.195, 26.6, 0.48, 6.5], "60 to 80": [15.5, 0.138, 19.5, 0.47, 9.2], "80 to 100": [9.6, 0.08, 7.0, 0.34, 10.1], "100 to 120": [5.3, 0.033, 1.6, 0.16, 9.0], "120 to 140": [7.8, 0.032, 2.3, 0.2, 7.9], "140 to 160": [5.7, 0.018, 0.9, 0.12, 7.4], "160 to 180": [7.1, 0.016, 1.0, 0.11, 10.8], "180 to 200": [6.6, 0.016, 0.9, 0.1, 13.8], "200 to 220": [6.8, 0.017, 1.0, 0.1, 12.5], "220 to 240": [6.0, 0.014, 0.7, 0.09, 7.8], "240 to 260": [1.8, 0.004, 0.1, 0.04, 1.0], "260 to 280": [0.2, 0.0, 0.0, 0.02, 0.0]}}, "run_times": ["r²SCAN+rVV10 relaxation, perturbation theory and Allen–Feldman sums in our DFT code, 5 runs (100 atoms): 3,813 to 4,297 s each on 16 vCPUs (AMD EPYC).", "r²SCAN+rVV10 relaxation, perturbation theory with a field and Allen–Feldman sums in our DFT code (100 atoms): 4,560 s on 16 vCPUs (AMD EPYC)."]}